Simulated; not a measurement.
{"formula": "Cu2TiS3", "space_group": "C2/m", "property": "band gap", "method": {"name": "HSE06, without phonons or spin–orbit coupling, but for the values that name the coupling", "program": "dft", "known_error": "In our tests on nine compounds of Cu with an early transition metal, HSE06 was usually too wide, by 0.3 eV on average, and in two such oxides of Ag it was within 0.25."}, "notes": ["HSE06's band edges were sought on its k-mesh, at points where the ground state's bands lie at or near their edges, and where its own levels pointed to a narrower gap. So a place that symmetry doesn't fix is usually taken from those bands, and is only rough.", "Coordinates of k are in the reciprocal axes of the conventional cell."], "structure": {"cell": {"a": 17.871, "b": 3.605, "c": 6.39, "beta": 93.38}, "sites": [["Cu", "4i", 0.0383, 0, 0.1761], ["Cu", "4i", 0.2952, 0, 0.5455], ["Ti", "4i", 0.3513, 0, 0.946], ["S", "4i", 0.0917, 0, 0.8541], ["S", "4i", 0.2424, 0, 0.2132], ["S", "4i", 0.4179, 0, 0.6464]], "relaxed_in": "r²SCAN", "starting_structure": "a calculated one from the Alexandria database"}, "values": {"band_gap_eV": 1.03, "gap_type": "indirect", "valence_top_at": "near k = (0, 0.14, 0)", "conduction_bottom_at": "zone-boundary point k = (0, 0, 0.5)", "least_direct_gap_eV": 1.26, "least_direct_gap_at": "near k = (0.2, 0, 0.2)", "band_gap_with_spin_orbit_eV": 1.03}, "ground_state": {"method": "r²SCAN", "program": "dft", "energy_above_hull_meV_per_atom": 20, "band_gap_eV": 0.41, "magnetic_order": "none"}, "notes_on_the_results": {"notes": ["Spin–orbit coupling doesn't change the gap in r²SCAN on this structure, and so is taken not to change HSE06's."]}, "run_times": {"this_property": ["HSE06 single point with band energies (12 atoms, 100 k-points, bands at 6 k-points): 43 s on 16 vCPUs (AMD EPYC).", "r²SCAN+SOC single point with band energies (12 atoms, 100 k-points, with a search for the band edges over many further k-points): 16 s on 16 vCPUs (AMD EPYC).", "Together these used 16 vCPU-minutes.", "Of these, the runs added for a study of the band edges with spin–orbit coupling (methods run: r²SCAN+SOC) used 4.3 vCPU-minutes.", "A calculation may also rest on runs that weren't added for it."]}}